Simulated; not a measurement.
{"formula": "MgGeSb2", "space_group": "I-42d", "property": "point defect", "of": {"defect": "Ge vacancy"}, "method": {"name": "r²SCAN+rVV10 supercell at one k-point, searched from several starting structures in PBEsol, corrected for its size, and set against HSE06's band edges", "program": "VASP 6.6.1, with our DFT code for the band edges and the permittivity, and pydefect 0.10.1 for the correction"}, "notes": ["Charges from +2 to −4 were calculated, in a supercell of 48 atoms whose images lie 11.8 Å apart. There, at one mean-value k-point, away from Γ, VASP relaxed 41 defect structures with PBEsol, and then, with r²SCAN+rVV10, the best at each charge that the defect held. A relaxation stops, often at its first step in the second functional, once it is predicted to gain under 4 meV more in the first or 8 meV in the second, and that gain is counted. One that runs out of steps may have up to 50 meV left. The size correction (after Kumagai and Oba) uses a static permittivity of 14.1 to 14.9 by axis.", "At a charge of −2 or above, the vacancy's holes can bond the anions around it in many ways. So further starting structures brought those anions together, or moved one towards the empty site. The most promising new structures, if any, were also relaxed in r²SCAN+rVV10, and count where it finds them clearly lower. A still lower one isn't ruled out.", "The remaining notes are on the crystal's structure and ground state.", "Without spin–orbit coupling, a narrow gap in r²SCAN+rVV10 of a compound of Sb, Te, Hg or Tl can be too wide as well as too narrow.", "With spin–orbit coupling a gap in r²SCAN+rVV10 is usually too narrow, so it needn't be nearer the real one than the gap without."], "caution": "Some of these results are doubtful; see the notes after them.", "values": {"host_band_gap_eV": 1.0, "stable_charges": [0, -2], "further_charges_may_be_stable": true, "transition_levels": [{"charges": "0/-2", "above_valence_band_eV": 0.65, "below_conduction_band_eV": 0.35}], "formation_energy_with_fermi_level_at_valence_band_top_eV": {"+1": 2.14, "0": 1.31, "-1": 2.26, "-2": 2.61, "-3": 3.75, "-4": 4.97}, "formation_energy_with_fermi_level_in_mid_gap_eV": 1.31, "growth_for_these_energies": {"favours_the_defect": "most", "chemical_potentials_from_elements_at_0_K_eV": {"Ge": 0.0}, "in_equilibrium_with": ["the phases into which the crystal would decompose, in its place", "elemental Ge"]}, "capture_of_a_carrier": {"charge_before": -1, "captures": "electron", "zero_phonon_line_eV": 0.65, "relaxation_energy_eV": 0.36, "mean_phonon_energy_meV": 14, "huang_rhys_factor": null, "classical_barrier_to_nonradiative_capture_eV": 0.06, "emission_peak_if_radiative_eV": null, "emission_width_at_300_K_eV": null}}, "structure": {"cell": {"a": 6.41, "c": 12.089}, "sites": [["Mg", "4a", 0, 0, 0], ["Ge", "4b", 0, 0, 0.5], ["Sb", "8d", 0.2717, 0.25, 0.125]], "relaxed_in": "r²SCAN+rVV10", "starting_structure": "a calculated one from the Alexandria database"}, "ground_state": {"method": "r²SCAN+rVV10", "program": "our DFT code", "energy_above_hull_meV_per_atom": 94, "magnetic_order": "none"}, "notes_on_the_results": {"notes": ["Aligned by the mean electrostatic potential, HSE06's valence-band top lies 0.16 eV below r²SCAN+rVV10's, and its conduction-band bottom 0.10 eV above r²SCAN+rVV10's, whose gap is 0.73 eV with the supercell's settings. These values leave out spin–orbit coupling, which narrows the ground state's gap by 0.16 eV. Unless it is said below, a deep level stays put while those edges move, so its depth changes by that edge's shift.", "The level (0/−2) takes more than one electron at once (negative U), and there the charge −1 lies 0.30 eV higher. No positive state was found to be stable in the gap (though the crossing (+2/0) lies only 0.16 eV inside the valence band).", "At a charge of −2, one Sb atom nearby moves 1.3 Å towards the site, and then has 2 Mg at 2.88 to 3.05 Å, 2 Sb at 2.93 to 2.97 Å and 1 Ge at 3.31 Å, while one other Sb atom moves 1.0 Å towards the site, and 4 atoms have between them formed 3 Sb–Sb bonds of 2.93 to 3.01 Å. At a charge of 0, one Sb atom nearby moves 2.4 Å, into the empty site, and then has 3 Sb at 2.82 to 2.88 Å.", "At a charge of +2 it or the atoms near it can rearrange, but the best such structure that was found misses being stable by 0.32 eV where it comes nearest: one Sb atom nearby moves 2.2 Å, into the empty site, and then has 3 Sb at 2.82 to 2.85 Å.", "These energies put the crystal 94 meV per atom above its competing phases of other formulas, so it is taken as level with them, which narrows the chemical potentials' range or fixes them.", "At a charge of −1 the defect can capture an electron from the conduction-band bottom, which frees 0.65 eV. The atoms then move, by 12.6 amu^½ Å in mass-weighted distance, and give 0.36 eV to phonons, so the emission peaks at 0.29 eV. Of that relaxation, 0.08 eV is the correction for the cell's size, mostly for the ions' polarisation beyond it. The motion and its forces are only those within the cell. By the forces that set off that motion, the phonons' mean energy is 14 meV, and so the Huang–Rhys factor is 25. That makes the band 0.17 eV wide at half its height in the cold, and 0.33 eV at 300 K. The two states' parabolas cross 0.06 eV up, which is the classical barrier to capture without light. Any error in HSE06's gap passes into these energies. This capture is at the level (−1/−2), 0.35 eV above the valence-band top and 0.65 eV below the conduction-band bottom. That isn't among the levels above, since the state at a charge of −1 misses being stable by 0.30 eV where it comes nearest. In that state, with one unpaired electron and 58% of the atoms' spin on two Sb, its 4 nearest Sb (at first 2.64 Å away) move by 0.4 to 0.8 Å inwards, and 3 atoms have between them formed 2 Sb–Sb bonds of 3.08 to 3.22 Å. Stiff modes rule the phonons' mean energy, and far softer ones the atoms' motion, so that Huang–Rhys factor can't be trusted. By these energies so much of what the capture frees goes to phonons that it would hardly give light, so its peak and width are only for information. In our tests in GaN, this method's emission peaks were 0.15 to 0.9 eV too low.", "With the Fermi level at the conduction-band bottom, Mg on Ge's site and a distant vacancy of Mg together cost 0.9 eV less, so there this vacancy may turn into such a pair.", "These numbers aren't settled, and are only for information. With the Fermi level at the valence-band top, the formation energy came out at 1.64 eV at a charge of +2.", "No growth is in equilibrium with so unstable a crystal. Its own atoms' chemical potentials are on average 0.09 eV higher than those that are used, and one element's may be many times that, which would shift the formation energies, but not the levels.", "At a charge of +1, where it isn't stable, the last carriers may be the band's own, which only so small a cell holds near the defect. The size correction reaches 2.2 eV, so the energy at a charge of −4 is less sure. At a charge of 0 it has in effect become Sb on Ge's site beside a vacancy of Sb. No barrier to that change was calculated, so a plain vacancy may persist, with other levels. Only the nearest neighbours are listed, so longer bonds may be left out."], "on_the_method": {"known_error": "This sort of defect wasn't checked systematically, but donors' levels deeper than 0.1 eV were 0.4 eV from measured ones on average, and anion vacancies' 0.6 eV; formation energies were 0.5 eV off for Schottky and Frenkel pairs, nearly all in halides, and a like calculation of neutral oxygen vacancies was 0.8 eV off."}}, "run_times": {"this_property": ["Our DFT code, r²SCAN single point, 2 runs (8 atoms): 8 s (36 k-points) and 11 s (147 k-points) on 4 vCPUs (AMD EPYC).", "Our DFT code, r²SCAN single point with band energies, 2 runs (8 atoms, 5×5×5 k-mesh): 9 s (bands at 7 k-points) and 21 s (bands at 61 k-points) on 4 vCPUs (AMD EPYC).", "Our DFT code, HSE06 single point with band energies (8 atoms, 75 k-points, bands at 3 k-points): 64 s on 16 vCPUs (AMD EPYC).", "Our DFT code, r²SCAN single point with band energies (8 atoms, 75 k-points, bands at 4 k-points): 7 s on 4 vCPUs (AMD EPYC).", "Our DFT code, r²SCAN DFPT Γ-point phonons, permittivity and Born charges with their ground state (8 atoms, 147 k-points, further k-points of its own for the field's response): 59 s on 16 vCPUs (AMD EPYC).", "pydefect, finite-size charge corrections, 39 runs: 2 to 3 s each on 4 vCPUs, summing to 98 s.", "Its runs, timed or not, include those on the perfect crystal, and any on an element, but not those behind its hull of competing phases."]}}